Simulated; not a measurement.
{"formula": "CaCo6Ga6", "space_group": "Immm", "property": "relaxed structure and formation energy", "method": {"name": "r²SCAN", "program": "dft", "known_error": "On magnetic metals in our tests, it missed measured formation enthalpies by 0.08 eV per atom and volumes by 2% on average. Its competing phases and elements may have used any of our builds. Put on one zero, their energies agreed within 0.13 meV per atom in nine of ten, but about one magnetic run in fifty ended in another state."}, "notes": ["A learned potential took the relaxation's first steps, and DFT finished it. No distortion of lower symmetry was looked for, except any that an order of spins or orbitals brings, so the crystal may be unstable against one.", "The hull is built from a list of measured and predicted phases of these elements, in the same method. Most of those were relaxed by a learned potential and then loosely by DFT, which in a few left the potential's cell as it was.", "In our tests the cohesive energies of 22 transition metals missed by 0.4 eV per atom on average, and a compound carries its elements' errors in proportion.", "The states at the Fermi level are averaged over about 0.1 eV.", "A label such as Co1 counts that element's sites, in the structure's order.", "The formation energy is relative to fcc Ca, ferromagnetic fcc Co (lower in r²SCAN than its usual form) and α-Ga.", "Our list of phases has no other structure of this formula, so none was compared.", "r²SCAN puts the magnetic metals Cr, Fe and Co too low in energy beside many of their compounds, so one that has been made can seem unstable, most of all where that element is among its competing phases. In our tests, the formation energies of CoSb, Co₂P, Zr₂Co, HfCo₂, FeGe, FeSi and Cr₃Si lay about 0.1 to 0.2 eV per atom above measured ones, but those of Pt's alloys with Cr or Fe (CrPt₃, FePt, FePt₃ and Fe₃Pt) lay about as far below.", "r²SCAN can give a metal moments that are too large, or that the real one lacks, and can choose the wrong order."], "caution": "Some of these results are doubtful; see the notes after them.", "values": {"formation_energy_eV_per_atom": -0.242, "energy_above_hull_meV_per_atom": 12, "cohesive_energy_eV_per_atom": 3.89, "band_gap_eV": 0.0, "states_at_fermi_level_per_eV_per_atom": 0.42, "unenhanced_sommerfeld_coefficient_mJ_per_K2_per_mol_of_atoms": 0.99, "density_g_per_cm3": 7.5, "volume_Å3_per_atom": 13.84, "magnetic_order": "ferromagnetic", "kind_of_order_is_decided_in_this_method": false, "net_moment_μB_per_formula_unit": 9.62, "dimensions_of_bonding": 3, "is_polar": false, "nearest_neighbours_Å": {"Co–Co": 2.47, "Co–Ga": 2.5, "Ca–Ga": 2.91}, "neighbours": {"Ca": "8 Ga (2 at 2.91, 2 at 2.97 and 4 at 2.98 Å) and 12 Co (4 at 3.21 and 8 at 3.26 Å)", "Co1": "4 Co at 2.47 Å, 6 Ga (2 at 2.56 and 4 at 2.63 Å) and 2 Ca at 3.21 Å [distorted icosahedron]", "Co2": "4 Co (2 at 2.47 and 2 at 2.48 Å), 6 Ga (2 at 2.50, 2 at 2.59 and 2 at 2.60 Å) and 2 Ca at 3.26 Å [icosahedron]", "Ga1": "6 Co (4 at 2.60 and 2 at 2.63 Å), 7 Ga (1 at 2.64, 2 at 2.94 and 4 at 3.10 Å) and 1 Ca at 2.91 Å", "Ga2": "6 Co (2 at 2.56 and 4 at 2.59 Å), 7 Ga (1 at 2.63, 2 at 2.81 and 4 at 3.10 Å) and 1 Ca at 2.97 Å", "Ga3": "6 Co (4 at 2.50 and 2 at 2.63 Å), 4 Ga (2 at 2.81 and 2 at 2.94 Å) and 2 Ca at 2.98 Å"}, "lowest_mixture_of_other_formulas": [{"formula": "CoGa", "space_group": "Pm-3m", "share_of_atoms": 0.615, "formation_energy_eV_per_atom": -0.189, "structure_is_from": "the Materials Project"}, {"formula": "CaGa2", "space_group": "P6_3/mmc", "share_of_atoms": 0.231, "formation_energy_eV_per_atom": -0.601, "structure_is_from": "the Materials Project"}, {"formula": "Co", "share_of_atoms": 0.154}], "energy_above_that_mixture_meV_per_atom": 12}, "structure": {"cell": {"a": 4.961, "b": 8.473, "c": 8.56}, "sites": [["Ca", "2a", 0, 0, 0], ["Co", "4h", 0, 0.2587, 0.5], ["Co", "8k", 0.25, 0.25, 0.25], ["Ga", "4g", 0, 0.3439, 0], ["Ga", "4i", 0, 0, 0.3466], ["Ga", "4j", 0.5, 0, 0.1933]], "relaxed_in": "r²SCAN", "before_relaxation": {"source": "a calculated one from the Alexandria database", "space_group": "Immm", "cell": {"a": 5.046, "b": 8.216, "c": 8.613}, "sites": [["Ca", "2a", 0, 0, 0], ["Co", "4h", 0, 0.2571, 0.5], ["Co", "8k", 0.25, 0.25, 0.25], ["Ga", "4g", 0, 0.3373, 0], ["Ga", "4i", 0, 0, 0.3427], ["Ga", "4j", 0.5, 0, 0.1835]]}}, "notes_on_the_results": {"notes": ["The magnetic order is undecided, since the lowest states are too close to rank with confidence."]}, "run_times": {"relaxation_and_ground_state": ["The learned potential PET-OMat, first guess at the structure, which DFT may not use (13 atoms): 8 s on 4 vCPUs (AMD EPYC).", "r²SCAN single point, 2 runs (13 atoms): 12 s (48 k-points, spin-polarised) and 16 s (256 k-points, light settings) on 4 vCPUs (AMD EPYC).", "r²SCAN single point, 14 runs (spin-polarised): from 8 s (13 atoms, 256 k-points, light settings) to 71 s (26 atoms, 240 k-points) on 16 vCPUs (AMD EPYC), summing to 5.7 min.", "r²SCAN relaxation, 6 runs (spin-polarised): from 24 s (13 atoms, 256 k-points, 6 steps) to 88 s (26 atoms, 128 k-points, 6 steps) on 16 vCPUs (AMD EPYC), summing to 4.9 min.", "r²SCAN single point with band energies (13 atoms, 500 k-points, bands at 228 k-points, spin-polarised): 44 s on 16 vCPUs (AMD EPYC).", "Together these used 3.1 vCPU-hours."]}}